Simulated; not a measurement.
{"formula": "Sr12Ag5In", "space_group": "Immm", "property": "plasma frequency and Fermi velocity", "method": {"name": "r²SCAN", "program": "The DFT code and BoltzTraP2 26.3.1", "known_error": "In our tests on 28 metals, its plasma frequencies missed the measured ones by 13% in the median and were mostly too high, most of all in the magnets Fe and FeSn, at 1.7 and 2.6 times the measured."}, "notes": ["BoltzTraP2 interpolated the bands from 1000 irreducible k-points. The sums over the Fermi surface are at 300 K, without spin–orbit coupling. The plasma frequency is Drude's, unscreened. All electrons are taken to have one mean free path λ, which isn't calculated. Correlations that make electrons heavier are left out."], "structure": {"cell": {"a": 10.535, "b": 11.034, "c": 11.807}, "sites": [["Sr", "8l", 0, 0.1865, 0.2446], ["Sr", "8m", 0.3066, 0, 0.336], ["Sr", "8n", 0.2807, 0.1782, 0], ["Ag", "2a", 0, 0, 0], ["Ag", "4g", 0, 0.3298, 0], ["Ag", "4j", 0.5, 0, 0.1212], ["In", "2c", 0.5, 0.5, 0]], "relaxed_in": "r²SCAN", "starting_structure": "a calculated one from the Alexandria database"}, "values": {"plasma_frequency_eV": 1.63, "rms_fermi_velocity_1e5_m_per_s": 2.55, "resistivity_times_mean_free_path_1e-16_ohm_m2": 51.1, "lowest_plasma_frequency_eV": 1.48, "highest_plasma_frequency_eV": 1.74, "resistivity_times_mean_free_path_along_best_axis_1e-16_ohm_m2": 46.8, "resistivity_times_mean_free_path_along_worst_axis_1e-16_ohm_m2": 56.1}, "ground_state": {"method": "r²SCAN", "program": "dft", "energy_above_hull_meV_per_atom": 27, "magnetic_order": "none"}, "notes_on_the_results": {"notes": ["The plasma frequency is 1.74 eV along b, 1.66 along c and 1.48 along a, with a root mean square of 1.63. On their own k-mesh, these sums have 0.60 states per eV and atom at the Fermi level.", "The resistivity times λ is 46.8 × 10⁻¹⁶ Ω m² along b, 51.1 along c and 56.1 along a, with a harmonic mean of 51.1."]}, "run_times": {"this_property": ["r²SCAN single point with band energies, 9 runs (18 atoms, 72 k-points): from 13 s (bands at 25 k-points) to 2.1 min (bands at 1,000 k-points) on 16 vCPUs, summing to 8.2 min.", "BoltzTraP2, band interpolation and Boltzmann transport, 5 runs (18 atoms, 11 bands): from 3 s (25 irreducible k-points) to 10 s (1,000 irreducible k-points) on 4 vCPUs (AMD EPYC), summing to 23 s.", "Together these used 2.2 vCPU-hours."]}}